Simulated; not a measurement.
{"formula": "Si", "space_group": "P6_3/mmc", "property": "point defect", "of": {"defect": "Sb on Si's site"}, "method": {"name": "HSE06 supercell at one k-point, with the atoms held where r²SCAN left them after a search in PBEsol, and corrected for its size", "program": "VASP 6.6.1, with our DFT code for the band gap and the permittivities, and pydefect 0.10.1 for the correction", "known_error": "Twenty donors' levels were 0.13 eV from measured ones on average, but the eight deeper than 0.1 eV were 0.3 off and the worst 1.2."}, "notes": ["Charges from +1 to −1 were calculated, in a supercell of 48 atoms whose images lie 9.9 Å apart. There, at one mean-value k-point, away from Γ, VASP relaxed eight defect structures with PBEsol, and then, with r²SCAN, the best at each charge that the defect held. A relaxation stops, often at its first step in the second functional, once it is predicted to gain under 4 meV more in the first or 8 meV in the second, and that gain is counted. One that runs out of steps may have up to 50 meV left. The size correction (after Kumagai and Oba) uses a static permittivity of 11.4 to 12.3 by axis.", "Only the nearest neighbours are listed, so longer bonds may be left out.", "A shallow level's depth isn't the hybrid's own, since the model takes its mass and permittivity from the study in r²SCAN."], "caution": "Some of these results are doubtful; see the notes after them.", "structure": {"cell": {"a": 3.833, "c": 6.341}, "sites": [["Si", "4f", "1/3", "2/3", 0.0631]], "relaxed_in": "r²SCAN", "starting_structure": "a calculated one from the Materials Project"}, "values": {"host_band_gap_eV": 0.97, "stable_charges": [1, 0], "transition_levels": [{"charges": "+1/0", "above_valence_band_eV": 0.94, "below_conduction_band_eV": 0.03, "kind": "shallow donor"}]}, "measured": ["Measured on Si (Fd-3m): defect level above the valence band 1.07 eV (for Sb, donor).", "Measured on Si (Fd-3m): defect level below the conduction band 39 meV (for Sb, donor ground state).", "Measured on Si (Fd-3m): defect level below the conduction band 39 meV (for Sb, donor, Si site)."], "ground_state": {"method": "r²SCAN", "program": "our DFT code", "energy_above_hull_meV_per_atom": 13, "magnetic_order": "none"}, "notes_on_the_results": {"notes": ["VASP then ran HSE06 on two of the defect's structures and on the perfect cell, with the atoms held. Those are the states that were stable in r²SCAN or might become so, and the hybrid hasn't tested any other charge. The valence-band top is the perfect cell's highest level, moved by r²SCAN's step from its k-point to the true top, and the gap of 1.0 eV is HSE06's by our DFT code.", "As the Fermi level rises through the gap, the defect's charge goes from +1 to 0. (+1/0) is shallow: no deeper state of its electron was found, and a hydrogen-like model with a calculated band mass of 0.28 free-electron masses binds it by roughly 0.028 eV. No negative state was found to be stable in the gap.", "Counting from the valence-band top, the study from r²SCAN's energies, in the same gap, has (+1/0) shallow, about 0.028 eV from the conduction-band bottom by a hydrogen-like model.", "At a charge of +1, it has 4 Si at 2.56 Å, where Si had 4 Si at 2.36 Å.", "In HSE06 some of the charge is in a band at a charge of 0, so that state is left out.", "At a charge of −1 the extra electrons spread widely from each of the search's usual starting structures that settled in PBEsol, whose conduction band lies too low. So four distorted starting structures were relaxed again at a k-point where that band lies 0.17 eV higher. None gave a settled structure with those electrons localised in the gap. A DX centre isn't ruled out.", "These further numbers aren't settled. A state at a charge of 0 isn't counted, since some of the charge is in a band. If it is counted, then by HSE06's own states, at +1 and 0, (+1/0) lies 0.17 eV inside the conduction band. The energy of so spread an electron depends on the cell. At its one k-point, the perfect crystal's lowest empty level lies 0.58 eV above the conduction-band bottom, and the electron gains up to 0.14 eV by exchange with itself.", "The remaining notes are on the crystal's structure and ground state.", "Another structure of this formula, a measured one (COD 4104917) in space group Fd-3m, lies 13 meV per atom below the crystal.", "At its size, the gap in r²SCAN is typically 20 to 40% too narrow, by our tests, and can be under half the real one."]}, "run_times": {"this_property": ["Our DFT code, r²SCAN single point (4 atoms, 144 k-points): 10 s on 4 vCPUs (Intel Xeon).", "Our DFT code, HSE06 single point with band energies (4 atoms, 245 k-points, bands at 2 k-points): 12 s on 16 vCPUs (AMD EPYC).", "Our DFT code, r²SCAN single point with band energies (4 atoms, 320 k-points, bands at 4 k-points): 13 s on 4 vCPUs (Intel Xeon).", "Our DFT code, r²SCAN DFPT Γ-point phonons, permittivity and Born charges with their ground state (4 atoms, 320 k-points, 1,568-point k-mesh for the density and further k-points of its own for the field's response): 2.9 min on 4 vCPUs (Intel Xeon).", "pydefect, finite-size charge corrections, 9 runs: 2 s each on 4 vCPUs, summing to 18 s.", "Its runs, timed or not, include those on the perfect crystal, and the semilocal search for the defect's structures."]}}